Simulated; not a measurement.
{"formula": "FeGa2S4", "space_group": "P-3m1", "property": "infrared spectrum", "method": {"name": "r²SCAN+rVV10, from the harmonic vibrations at Γ and the Born charges, with those charges from Berry phases, and with the electronic permittivity in PBEsol+U (U = 3.5 eV on Fe)", "program": "dft", "known_error": "In our tests of r²SCAN on 200 measured infrared and Raman lines of 41 crystals, half of the frequencies were within 1.6% and nine in ten within 7%, soft ones worst, but no intensity was compared with a measurement; none of those tests was on a magnet."}, "notes": ["By symmetry, the optical modes are 3A1g + 3Eg, seen in Raman spectra alone; and 3A2u + 3Eu, seen in infrared spectra alone.", "The magnetic order has less symmetry than the atoms, and the modes are averaged over its domains, so any splitting that it causes is left out.", "The lines are at their harmonic, transverse frequencies. Stability away from Γ wasn't calculated. Intensities are areas, averaged over directions and for a mole of the formula as it's written. A relative one has the largest as 100, and is null where symmetry forbids the line. Brackets give the direction of the field that is absorbed. Only the main shares of the kinetic energy are given. A line with no motion named may still stretch bonds.", "The remaining notes are on the crystal's structure and ground state.", "A real form can lie above another if it is made at high pressure or temperature. DFT can also misrank two forms, as r²SCAN puts rutile above anatase, and hcp Co above bcc.", "Without a U, the gap in r²SCAN+rVV10 of a compound with moments on an open d shell can be several times too narrow.", "r²SCAN+rVV10 can choose the wrong magnetic order, or give one to a crystal that really has none."], "caution": "Some of these results are doubtful; see the notes after them.", "values": {"infrared_active_lines": 6, "strongest_line_cm-1": 287, "its_intensity_km_per_mol": 921, "total_intensity_km_per_mol": 1764, "highest_polar_longitudinal_frequency_cm-1": 421, "lines": [{"frequency_cm-1": 41, "symmetry": "Eg", "relative_intensity": null, "raman_active": true, "kinetic_energy": "Ga 71%, S 29%"}, {"frequency_cm-1": 59, "symmetry": "Eu (⊥ c)", "relative_intensity": 0, "raman_active": false, "kinetic_energy": "Fe 39%, S 34%, Ga 27%"}, {"frequency_cm-1": 122, "symmetry": "A1g", "relative_intensity": null, "raman_active": true, "kinetic_energy": "Ga 56%, S 44%"}, {"frequency_cm-1": 165, "symmetry": "Eg", "relative_intensity": null, "raman_active": true, "kinetic_energy": "S 99%"}, {"frequency_cm-1": 190, "symmetry": "A2u (∥ c)", "relative_intensity": 2, "raman_active": false, "kinetic_energy": "Fe 74%, S 19%"}, {"frequency_cm-1": 236, "symmetry": "Eu (⊥ c)", "relative_intensity": 57, "raman_active": false, "kinetic_energy": "S 55%, Fe 43%"}, {"frequency_cm-1": 287, "symmetry": "Eu (⊥ c)", "relative_intensity": 100, "raman_active": false, "kinetic_energy": "S 71%, Ga 29%", "motion": "stretches Ga–S"}, {"frequency_cm-1": 288, "symmetry": "Eg", "relative_intensity": null, "raman_active": true, "kinetic_energy": "S 71%, Ga 29%", "motion": "stretches Ga–S"}, {"frequency_cm-1": 306, "symmetry": "A2u (∥ c)", "relative_intensity": 5, "raman_active": false, "kinetic_energy": "S 74%, Ga 19%"}, {"frequency_cm-1": 316, "symmetry": "A1g", "relative_intensity": null, "raman_active": true, "kinetic_energy": "S 80%, Ga 20%"}, {"frequency_cm-1": 402, "symmetry": "A2u (∥ c)", "relative_intensity": 28, "raman_active": false, "kinetic_energy": "S 68%, Ga 31%", "motion": "stretches Ga–S"}, {"frequency_cm-1": 450, "symmetry": "A1g", "relative_intensity": null, "raman_active": true, "kinetic_energy": "S 76%, Ga 24%", "motion": "stretches Ga–S"}]}, "structure": {"cell": {"a": 3.638, "c": 12.181}, "sites": [["Fe", "1a", 0, 0, 0], ["Ga", "2d", "1/3", "2/3", 0.2864], ["S", "2d", "1/3", "2/3", 0.1059], ["S", "2d", "1/3", "2/3", 0.6305]], "relaxed_in": "r²SCAN+rVV10", "starting_structure": "a measured one from the Crystallography Open Database"}, "ground_state": {"method": "r²SCAN+rVV10", "program": "dft", "energy_above_hull_meV_per_atom": 27, "magnetic_order": "antiferromagnetic"}, "notes_on_the_results": {"notes": ["HSE06 gave no electronic permittivity. The electrons, or their response, did not reach self-consistency. So PBEsol stood in for HSE06, with a U of 3.5 eV on Fe. In our tests PBEsol+U's value was 8 to 34% above HSE06's in seven magnets, and 81% in one with a narrow gap, so it doesn't compare well with another crystal's in HSE06.", "The Born charges, as means over directions and each element's atoms, are 1.70 for Fe, 2.44 for Ga and −1.64 for S.", "The remaining notes are on the crystal's structure and ground state.", "The crystal lies 27 meV per atom above another structure of this formula, one from our own calculations in space group P-42m.", "In its magnetic order, a distortion shifts atoms by up to 0.07 Å, which is averaged out in the structure that is given."]}, "run_times": {"this_property": ["r²SCAN+rVV10 finite-difference Γ-point phonons with their ground state (28 atoms, 84 k-points, spin-polarised): 3.5 h on 16 vCPUs (AMD EPYC).", "r²SCAN+rVV10 single point with Berry-phase polarisation, 28 runs (28 atoms, 90 k-points, spin-polarised): 5.2 to 19 min each on 16 vCPUs, summing to 4.2 h.", "r²SCAN+rVV10 single point with Berry-phase polarisation (28 atoms, 90 k-points, spin-polarised): 8.2 min on 32 vCPUs (AMD EPYC).", "HSE06 single point (28 atoms, 20 k-points, spin-polarised): 2.9 min on 16 vCPUs (AMD EPYC).", "HSE06 DFPT permittivity and Born charges with their ground state, stopped by an error, 2 runs (28 atoms, 20 k-points, spin-polarised): 61 to 82 min each on 32 vCPUs (AMD EPYC).", "PBEsol+U single point, 2 runs (28 atoms, 20 k-points, spin-polarised): 43 to 50 s each on 4 vCPUs (AMD EPYC).", "PBEsol+U single point (28 atoms, 84 k-points, spin-polarised): 37 s on 16 vCPUs (AMD EPYC).", "PBEsol+U search for the lowest filling of the orbitals (28 atoms, 4 k-points, spin-polarised, light settings): 4.0 min on 4 vCPUs (AMD EPYC).", "PBEsol+U single point with band energies, 2 runs (28 atoms, 84 k-points, spin-polarised): 48 s (bands at 20 k-points) and 1.9 min (bands at 96 k-points) on 16 vCPUs (AMD EPYC).", "PBEsol+U DFPT permittivity and Born charges with their ground state (28 atoms, 84 k-points, 224-point k-mesh for the field's response in a reduced basis, spin-polarised): 18 min on 32 vCPUs (AMD EPYC).", "Together these used 217 vCPU-hours."]}}